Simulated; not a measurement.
{"material": "amorphous SiO₂/largely crystalline HfO₂ with an oxide layer of 75% Pb and 25% Ta", "family": "dipole layers between amorphous silica and largely crystalline hafnia", "design": {"dopant": "Pb", "codopant": "Ta", "share": 25}, "added_cations_1e14_per_cm2": {"Pb": 5.44, "Ta": 1.81}, "method": "Learned potentials made this structure. NEP89 quenched the two films, and PET-MAD relaxed them, and then, with every mass set to 25 u, melted the middle of the stack at 5000 K, held it at 3200 K for 4.5 ps, cooled it to 1400 K in 9 ps and then to 100 K, and relaxed it. r²SCAN at 500 eV (PAW, Γ point, dipole correction) then relaxed it for up to 12 steps, towards 0.12 eV/Å. Atoms tagged 0 stayed where the potentials put them, and those tagged 2 moved as one body. The undoped stacks' and crystalline oxides' values were calculated beforehand in the DFT code, with the same PAW files. A threshold shift is the vacuum step of a blank, which is the same stack with a layer of HfO₂, less this stack's.", "check_against_measurements": "This method missed its check: for six elements, differences between mean shifts were 0.32 V off, where 0.25 was allowed and predicting no change gives 0.44. That supports a large change's direction, and not its size. The other quantities are unchecked. No measured shift was compared for Pb.", "limits": "There is no silicon channel, gate metal or fixed charge, and the layer was put at the interface by hand. The potentials have no explicit long-range electrostatics. PET-MAD's energies favour large dipoles more than r²SCAN's do, so it probably exaggerates differences between layers. The slab's free faces can set its gap. The melt's height is fixed by an assumed volume for each oxide, which the added thickness mostly repeats.", "note": "This is one small glass. Its step scatters from glass to glass by 0.6 to 1.2 V, depending on the layer, so only the mean of many is a prediction. A state's shares are as the DFT code divides it among the atoms, and another division would give other shares.", "zero_of_the_shifts": "The blank only adds HfO₂ to HfO₂, which should shift nothing, yet its vacuum step lies 0.26 ± 0.05 V from that of the stack with no layer, for an unknown cause. So the zero of these shifts is unsure by about that much, and those from the blank were mostly more negative than the measured ones.", "threshold_shift_of_all_cells_V": {"mean": -0.718, "standard_error": 0.073, "cells": 128, "mean_from_the_stack_with_no_layer": -0.453}, "r2SCAN": {"vacuum_step_hafnia_less_silica_eV": -0.964, "slab_gap_eV": 3.727, "highest_filled_state_shares": {"O": 0.8, "Si": 0.01, "Hf": 0.02, "Pb": 0.16, "Ta": 0.01}, "lowest_empty_state_shares": {"O": 0.39, "Si": 0.02, "Hf": 0.03, "Pb": 0.53, "Ta": 0.02}, "threshold_shift_V": -0.644, "largest_force_left_eV_per_angstrom": 0.266, "dopants": {"Pb": {"effective_coordination_number": 3.55, "oxygen_bond_angstrom": 2.368, "share_of_its_oxygens_on_Si": 0.32, "share_of_its_oxygens_on_Hf": 0.58}, "Ta": {"effective_coordination_number": 4.87, "oxygen_bond_angstrom": 1.927, "share_of_its_oxygens_on_Si": 0.0, "share_of_its_oxygens_on_Hf": 0.6}}, "Si_O_Si_bridges": 45, "oxygens_on_one_Si": 6, "O_O_bonds": 0}, "structure_from_the_learned_potentials": {"cell_angstrom": [10.5, 10.5, 30.0], "elements": "O O O Si O Si O Si O O O Si Si O Si O Si O O Si O O O Si Si O O O Si Si O Si O Si O Si O Si O Si O O Si O Si O O O O Si O O O O O O O O O O Si O Si O Si O O O O O Si O Hf Hf O Hf O O O O O O Hf O Hf Hf O Hf O Hf O O O O O Hf Hf Hf O O Hf O Hf O O O O Hf Hf O O O Hf O O O Hf O O Hf O O O Hf O O O O O O Hf O Hf O O O Hf O O Hf O O Hf O O Pb O O O O Pb O O O Pb O Pb O Ta Ta Pb O Pb", "tags": "1110100110100011111010010000001110010101011001001011010100111100100011102221121221221211112211121112121211212121221211222122212121112122121212211111111111111111111", "positions_angstrom": [[2.676, 5.804, 10.15], [3.605, 2.246, 12.847], [4.459, 0.477, 10.017], [3.048, 6.274, 8.676], [6.338, 6.547, 10.315], [3.704, 4.766, 6.211], [3.866, 1.414, 7.721], [5.154, 9.98, 11.107], [1.192, 9.884, 12.402], [5.513, 8.206, 5.596], [6.731, 5.096, 12.331], [8.765, 9.824, 6.529], [5.03, 0.634, 8.538], [2.208, 0.648, 5.772], [2.355, 9.041, 11.631], [6.158, 0.179, 12.093], [5.69, 7.559, 9.2], [9.436, 8.607, 12.717], [8.57, 1.507, 10.005], [8.962, 6.721, 6.72], [4.516, 6.714, 12.062], [8.94, 5.704, 8.0], [10.147, 10.12, 5.684], [3.061, 6.165, 11.669], [7.987, 1.631, 8.515], [7.657, 6.452, 5.749], [0.04, 3.918, 9.157], [5.44, 9.821, 7.647], [5.764, 9.775, 6.04], [8.961, 4.293, 8.796], [3.887, 9.382, 11.982], [6.656, 7.977, 14.622], [0.924, 1.334, 9.431], [3.611, 1.467, 6.121], [2.461, 5.691, 5.608], [6.106, 6.54, 11.935], [8.666, 0.412, 7.719], [8.948, 1.933, 11.501], [1.766, 6.825, 7.855], [0.939, 10.208, 9.346], [6.324, 6.992, 7.794], [7.851, 4.264, 10.049], [3.609, 3.316, 11.659], [6.371, 1.542, 8.588], [6.106, 6.777, 6.188], [9.322, 0.636, 12.382], [8.414, 3.063, 7.866], [5.112, 5.533, 5.785], [2.157, 9.388, 10.06], [1.471, 6.856, 6.246], [5.904, 8.92, 10.088], [10.16, 9.683, 10.255], [4.819, 0.511, 5.444], [3.032, 4.718, 12.384], [8.879, 8.308, 7.125], [5.178, 3.506, 11.026], [3.632, 4.993, 7.831], [3.628, 3.132, 5.798], [2.1, 7.442, 12.048], [10.363, 2.78, 11.439], [10.1, 9.781, 11.892], [6.768, 7.551, 12.994], [1.202, 9.896, 6.191], [1.726, 8.403, 5.711], [6.793, 3.862, 11.273], [1.096, 9.805, 7.795], [4.09, 7.516, 8.874], [7.354, 10.024, 5.712], [7.653, 2.723, 12.093], [2.412, 3.09, 10.526], [0.858, 2.812, 10.117], [10.402, 6.494, 5.978], [4.12, 9.382, 24.122], [9.377, 9.377, 24.134], [5.267, 0.629, 24.556], [2.974, 9.357, 20.408], [4.597, 2.561, 19.221], [0.34, 2.377, 22.737], [0.392, 4.181, 17.262], [5.592, 5.881, 22.737], [5.263, 4.132, 24.551], [4.113, 7.762, 20.087], [4.116, 5.879, 24.121], [8.123, 2.377, 22.551], [5.705, 0.746, 19.301], [1.458, 0.629, 23.019], [7.055, 2.244, 18.861], [0.38, 7.666, 18.695], [4.236, 0.476, 20.708], [7.665, 5.906, 16.557], [0.343, 9.379, 22.739], [8.118, 5.881, 22.55], [9.531, 6.672, 17.445], [4.33, 5.231, 19.259], [7.147, 5.998, 18.685], [1.452, 7.628, 23.015], [5.944, 4.11, 18.809], [3.066, 2.196, 20.453], [1.768, 9.339, 18.762], [2.826, 0.634, 24.494], [0.335, 0.549, 19.109], [0.02, 7.624, 24.549], [2.913, 6.025, 20.392], [5.262, 7.63, 24.552], [9.099, 5.242, 15.28], [6.922, 0.693, 20.94], [8.081, 0.63, 24.512], [8.153, 5.957, 20.455], [4.117, 2.379, 24.124], [1.644, 0.583, 20.847], [2.866, 5.876, 22.532], [7.028, 7.634, 20.963], [1.454, 4.127, 23.016], [2.871, 9.39, 22.534], [6.888, 4.146, 20.766], [5.598, 9.382, 22.742], [8.358, 2.336, 20.395], [9.67, 9.395, 18.693], [2.823, 4.13, 24.49], [9.374, 2.375, 24.134], [0.338, 5.876, 22.734], [0.452, 7.221, 14.63], [8.077, 7.63, 24.507], [6.708, 4.13, 23.033], [0.02, 4.126, 24.551], [4.184, 10.274, 18.164], [2.87, 2.377, 22.533], [1.827, 2.219, 18.927], [2.824, 7.631, 24.484], [9.386, 0.511, 20.634], [8.28, 9.272, 20.321], [1.265, 5.852, 19.268], [9.372, 5.875, 24.133], [1.698, 7.748, 20.907], [8.076, 4.128, 24.507], [8.126, 9.387, 22.551], [0.582, 3.867, 19.176], [0.024, 0.626, 24.554], [9.452, 4.3, 20.355], [6.712, 0.63, 23.036], [6.802, 9.528, 18.94], [5.597, 2.379, 22.743], [6.707, 7.63, 23.034], [2.031, 4.033, 20.849], [6.08, 6.723, 15.526], [9.522, 6.371, 13.129], [5.845, 9.325, 14.824], [9.781, 2.272, 18.938], [3.319, 1.589, 15.888], [1.534, 6.998, 16.973], [5.658, 0.942, 14.079], [0.881, 0.606, 17.08], [1.631, 4.856, 14.974], [9.477, 7.444, 20.225], [1.868, 2.601, 14.449], [2.599, 9.366, 15.641], [5.398, 7.854, 18.261], [6.574, 4.305, 16.935], [2.698, 0.17, 16.901], [0.355, 5.659, 16.119], [2.869, 7.224, 15.08], [8.185, 7.884, 15.209], [9.996, 9.192, 15.086]]}, "structure_after_r2SCAN": {"cell_angstrom": [10.5, 10.5, 30.0], "elements": "O O O Si O Si O Si O O O Si Si O Si O Si O O Si O O O Si Si O O O Si Si O Si O Si O Si O Si O Si O O Si O Si O O O O Si O O O O O O O O O O Si O Si O Si O O O O O Si O Hf Hf O Hf O O O O O O Hf O Hf Hf O Hf O Hf O O O O O Hf Hf Hf O O Hf O Hf O O O O Hf Hf O O O Hf O O O Hf O O Hf O O O Hf O O O O O O Hf O Hf O O O Hf O O Hf O O Hf O O Pb O O O O Pb O O O Pb O Pb O Ta Ta Pb O Pb", "tags": "1110100110100011111010010000001110010101011001001011010100111100100011102221121221221211112211121112121211212121221211222122212121112122121212211111111111111111111", "positions_angstrom": [[2.664, 5.785, 10.135], [3.668, 2.198, 12.736], [4.539, 0.466, 10.041], [3.048, 6.274, 8.676], [6.306, 6.473, 10.267], [3.704, 4.766, 6.211], [3.866, 1.414, 7.721], [5.234, 9.965, 11.136], [1.272, 9.933, 12.392], [5.513, 8.206, 5.596], [6.712, 5.042, 12.326], [8.765, 9.824, 6.529], [5.03, 0.634, 8.538], [2.208, 0.648, 5.772], [2.433, 9.078, 11.608], [6.271, 0.092, 12.128], [5.69, 7.547, 9.197], [9.698, 8.406, 12.615], [8.577, 1.481, 9.996], [8.962, 6.721, 6.72], [4.533, 6.716, 12.056], [8.94, 5.704, 8.0], [10.147, 10.12, 5.684], [3.068, 6.192, 11.636], [7.987, 1.631, 8.515], [7.657, 6.452, 5.749], [0.04, 3.918, 9.157], [5.44, 9.821, 7.647], [5.764, 9.775, 6.04], [8.961, 4.293, 8.796], [3.952, 9.397, 11.997], [7.096, 7.631, 14.498], [0.948, 1.359, 9.382], [3.611, 1.467, 6.121], [2.461, 5.691, 5.608], [6.114, 6.486, 11.88], [8.666, 0.412, 7.719], [8.957, 1.858, 11.503], [1.766, 6.825, 7.855], [0.991, 10.236, 9.34], [6.324, 6.992, 7.794], [7.865, 4.252, 10.055], [3.623, 3.324, 11.624], [6.371, 1.542, 8.588], [6.106, 6.777, 6.188], [9.318, 0.532, 12.364], [8.414, 3.063, 7.866], [5.112, 5.533, 5.785], [2.237, 9.463, 10.044], [1.471, 6.856, 6.246], [5.943, 8.884, 10.093], [10.23, 9.69, 10.241], [4.819, 0.511, 5.444], [3.078, 4.742, 12.362], [8.879, 8.308, 7.125], [5.184, 3.51, 10.966], [3.632, 4.993, 7.831], [3.628, 3.132, 5.798], [2.136, 7.49, 11.95], [10.369, 2.711, 11.436], [10.18, 9.723, 11.882], [6.825, 7.522, 12.866], [1.202, 9.896, 6.191], [1.726, 8.403, 5.711], [6.795, 3.809, 11.259], [1.096, 9.805, 7.795], [4.09, 7.516, 8.874], [7.354, 10.024, 5.712], [7.669, 2.679, 12.079], [2.399, 3.124, 10.517], [0.856, 2.81, 10.111], [10.402, 6.494, 5.978], [4.505, 8.588, 23.612], [9.762, 8.584, 23.625], [5.652, -0.164, 24.046], [3.416, 8.587, 19.905], [4.976, 1.769, 18.706], [0.726, 1.584, 22.228], [0.51, 3.432, 16.793], [5.977, 5.087, 22.228], [5.648, 3.338, 24.042], [4.503, 6.945, 19.802], [4.501, 5.085, 23.612], [8.508, 1.584, 22.042], [6.113, -0.031, 18.821], [1.843, -0.164, 22.51], [7.448, 1.482, 18.328], [0.814, 6.89, 18.285], [4.646, -0.277, 20.248], [8.0, 5.207, 16.072], [0.728, 8.585, 22.229], [8.503, 5.087, 22.041], [9.853, 5.927, 16.968], [4.734, 4.458, 18.777], [7.614, 5.096, 18.195], [1.838, 6.834, 22.506], [6.32, 3.322, 18.279], [3.445, 1.421, 19.942], [2.2, 8.535, 18.254], [3.212, -0.16, 23.985], [0.749, -0.227, 18.6], [0.405, 6.83, 24.04], [3.294, 5.221, 19.912], [5.647, 6.836, 24.043], [9.374, 4.465, 14.808], [7.323, -0.054, 20.438], [8.466, -0.164, 24.003], [8.573, 5.129, 19.974], [4.502, 1.585, 23.614], [2.048, -0.204, 20.32], [3.251, 5.082, 22.023], [7.4, 6.826, 20.414], [1.839, 3.334, 22.507], [3.256, 8.596, 22.025], [7.281, 3.342, 20.272], [5.983, 8.588, 22.233], [8.751, 1.552, 19.886], [10.107, 8.606, 18.219], [3.208, 3.337, 23.981], [9.76, 1.581, 23.624], [0.723, 5.082, 22.224], [0.774, 6.3, 14.098], [8.462, 6.836, 23.998], [7.093, 3.336, 22.524], [0.405, 3.332, 24.042], [4.586, 9.348, 17.828], [3.255, 1.583, 22.024], [2.21, 1.46, 18.406], [3.209, 6.838, 23.975], [9.802, -0.269, 20.14], [8.717, 8.485, 19.837], [1.697, 5.031, 18.721], [9.757, 5.082, 23.623], [2.037, 6.965, 20.347], [8.462, 3.335, 23.998], [8.512, 8.593, 22.042], [0.944, 3.08, 18.632], [0.409, -0.167, 24.045], [9.865, 3.482, 19.881], [7.097, -0.163, 22.527], [7.274, 8.796, 18.469], [5.982, 1.586, 22.234], [7.092, 6.837, 22.524], [2.425, 3.246, 20.353], [6.408, 6.384, 15.354], [9.565, 6.067, 12.724], [6.718, 9.079, 15.01], [10.165, 1.454, 18.422], [3.904, 0.586, 15.444], [1.773, 6.327, 16.502], [6.166, 0.635, 14.254], [1.403, -0.248, 16.549], [2.142, 4.076, 14.906], [9.86, 6.642, 19.756], [2.17, 1.841, 14.358], [3.122, 8.351, 15.217], [5.918, 7.001, 18.041], [6.767, 3.65, 16.364], [3.189, -0.823, 16.442], [0.611, 4.944, 15.632], [3.551, 6.03, 14.998], [8.632, 7.067, 14.708], [10.648, 8.35, 14.877]]}, "run_times": ["melt and quench of 2 cells with the learned potential PET-MAD, 64 runs (163 atoms): 2,686 to 6,185 s each on 4 vCPUs (AMD EPYC).", "r²SCAN relaxation, 128 runs (163 atoms): 104 to 767 s each on 16 vCPUs (AMD EPYC, Intel Xeon).", "HSE06 single point, 4 runs (163 atoms): 394 to 766 s each on 16 vCPUs (AMD EPYC, Intel Xeon)."]}